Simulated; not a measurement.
{"formula": "Rh5Cu2SiB2", "space_group": "P4/mbm", "property": "relaxed structure and formation energy", "method": {"name": "r²SCAN", "program": "dft", "known_error": "On alloys and other crystals with few anions or none in our tests, it missed measured formation enthalpies by 0.05 eV per atom and volumes by 1.5% on average. Its competing phases and elements may have used any of our builds. Put on one zero, their energies agreed within 0.13 meV per atom in nine of ten, but about one magnetic run in fifty ended in another state."}, "notes": ["A learned potential took the relaxation's first steps, and DFT finished it. No distortion of lower symmetry was looked for, except any that an order of spins or orbitals brings, so the crystal may be unstable against one.", "The hull is built from a list of measured and predicted phases of these elements, in the same method. Most of those were relaxed by a learned potential and then loosely by DFT, which in a few left the potential's cell as it was.", "In our tests the cohesive energies of 22 transition metals missed by 0.4 eV per atom on average, and a compound carries its elements' errors in proportion.", "The states at the Fermi level are averaged over about 0.1 eV.", "A label such as Rh1 counts that element's sites, in the structure's order.", "Our list of phases has no other structure of this formula, so none was compared."], "values": {"formation_energy_eV_per_atom": -0.391, "energy_above_hull_meV_per_atom": 28, "cohesive_energy_eV_per_atom": 5.59, "band_gap_eV": 0.0, "states_at_fermi_level_per_eV_per_atom": 0.39, "unenhanced_sommerfeld_coefficient_mJ_per_K2_per_mol_of_atoms": 0.91, "density_g_per_cm3": 9.69, "volume_Å3_per_atom": 11.85, "magnetic_order": "none", "dimensions_of_bonding": 3, "is_polar": false, "nearest_neighbours_Å": {"Rh–B": 2.13, "Rh–Si": 2.46, "Cu–B": 2.54}, "neighbours": {"Rh1": "4 B at 2.18 Å, 4 Cu at 2.68 Å and 6 Rh (4 at 2.76 and 2 at 2.81 Å)", "Rh2": "2 B at 2.13 Å (83° apart), 2 Si at 2.46 Å, 4 Cu (2 at 2.73 and 2 at 2.87 Å) and 6 Rh at 2.76 to 2.87 Å", "Cu": "3 B (1 at 2.54 and 2 at 2.83 Å), 10 Rh (2 at 2.68, 4 at 2.73 and 4 at 2.87 Å) and 2 Cu at 2.81 Å", "Si": "8 Rh at 2.46 Å and 2 Si at 2.81 Å", "B": "6 Rh (4 at 2.13 and 2 at 2.18 Å) and 3 Cu (1 at 2.54 and 2 at 2.83 Å)"}, "shortest_distances_of_other_pairs_Å": {"Cu–Si": 3.38}, "lowest_mixture_of_other_formulas": [{"formula": "Rh2CuSi", "space_group": "Fm-3m", "share_of_atoms": 0.4, "formation_energy_eV_per_atom": -0.574, "structure_is_from": "the Materials Project"}, {"formula": "Rh5B4", "space_group": "P6_3/mmc", "share_of_atoms": 0.36, "formation_energy_eV_per_atom": -0.413, "structure_is_from": "the Materials Project"}, {"formula": "Rh5Cu5B2", "space_group": "F-43m", "share_of_atoms": 0.24, "formation_energy_eV_per_atom": -0.168, "structure_is_by_analogy": true}], "energy_above_that_mixture_meV_per_atom": 28}, "structure": {"cell": {"a": 9.179, "c": 2.812}, "sites": [["Rh", "2c", 0, 0.5, 0.5], ["Rh", "8j", 0.0708, 0.2078, 0.5], ["Cu", "4g", 0.1762, 0.6762, 0], ["Si", "2a", 0, 0, 0], ["B", "4g", 0.3721, 0.8721, 0]], "relaxed_in": "r²SCAN", "before_relaxation": {"source": "a calculated one from the Alexandria database", "space_group": "P4/mbm", "cell": {"a": 9.271, "c": 2.836}, "sites": [["Rh", "2c", 0, 0.5, 0.5], ["Rh", "8j", 0.0699, 0.2082, 0.5], ["Cu", "4g", 0.1766, 0.6766, 0], ["Si", "2a", 0, 0, 0], ["B", "4g", 0.3723, 0.8723, 0]]}}, "notes_on_the_results": {"notes": ["The formation energy is relative to fcc Rh, fcc Cu, diamond Si and α-rhombohedral B.", "No lower state came from starting with parallel spins."]}, "run_times": {"relaxation_and_ground_state": ["The learned potential PET-MAD, first guess at the structure, which DFT may not use (20 atoms): 12 s on 4 vCPUs (AMD EPYC).", "r²SCAN single point, 5 runs (20 atoms): from 23 s (144 k-points, light settings) to 46 s (352 k-points) on 4 vCPUs (Intel Xeon), summing to 3.0 min.", "r²SCAN relaxation (20 atoms, 144 k-points, 4 steps): 17 s on 16 vCPUs (Intel Xeon).", "r²SCAN single point with band energies (20 atoms, 180 k-points, bands at 120 k-points): 16 s on 16 vCPUs (Intel Xeon).", "Together these used 22 vCPU-minutes."]}}